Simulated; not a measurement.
{"formula": "TiTa2Mo6", "space_group": "P-31m", "property": "plasma frequency and Fermi velocity", "method": {"name": "r²SCAN", "program": "The DFT code and BoltzTraP2 26.3.1", "known_error": "In our tests on 28 metals, its plasma frequencies missed the measured ones by 13% in the median and were mostly too high, most of all in the magnets Fe and FeSn, at 1.7 and 2.6 times the measured."}, "notes": ["BoltzTraP2 interpolated the bands from 432 irreducible k-points. The sums over the Fermi surface are at 300 K, without spin–orbit coupling. The plasma frequency is Drude's, unscreened. All electrons are taken to have one mean free path λ, which isn't calculated. Correlations that make electrons heavier are left out."], "structure": {"cell": {"a": 7.721, "c": 2.809}, "sites": [["Ti", "1a", 0, 0, 0], ["Ta", "2c", "1/3", "2/3", 0], ["Mo", "6k", 0.3313, 0, 0.3457]], "relaxed_in": "r²SCAN", "starting_structure": "a calculated one from the Alexandria database"}, "values": {"plasma_frequency_eV": 6.51, "rms_fermi_velocity_1e5_m_per_s": 6.47, "resistivity_times_mean_free_path_1e-16_ohm_m2": 8.22, "lowest_plasma_frequency_eV": 6.18, "highest_plasma_frequency_eV": 7.12, "resistivity_times_mean_free_path_along_best_axis_1e-16_ohm_m2": 6.77, "resistivity_times_mean_free_path_along_worst_axis_1e-16_ohm_m2": 9.21}, "ground_state": {"method": "r²SCAN", "program": "dft", "energy_above_hull_meV_per_atom": 60, "magnetic_order": "none"}, "notes_on_the_results": {"notes": ["The plasma frequency is 6.18 eV in the ab plane and 7.12 along c, with a root mean square of 6.51. On their own k-mesh, these sums have 0.62 states per eV and atom at the Fermi level.", "The resistivity times λ is 9.21 × 10⁻¹⁶ Ω m² in the ab plane and 6.77 along c, with a harmonic mean of 8.22."]}, "run_times": {"this_property": ["r²SCAN single point with band energies (9 atoms, 350 k-points, bands at 87 k-points): 21 s on 4 vCPUs (AMD EPYC).", "r²SCAN single point with band energies, 4 runs (9 atoms, 350 k-points): from 10 s (bands at 185 k-points) to 13 s (bands at 320 k-points) on 16 vCPUs (AMD EPYC), summing to 49 s.", "BoltzTraP2, band interpolation and Boltzmann transport, 3 runs (9 atoms, 11 bands): from 21 s (87 irreducible k-points) to 24 s (432 irreducible k-points) on 4 vCPUs (AMD EPYC), summing to 66 s.", "Together these used 19 vCPU-minutes."]}}